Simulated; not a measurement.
{"formula": "Y2AuAl", "space_group": "P4/mmm", "property": "orbital make-up of the electronic states", "method": {"name": "r²SCAN, with Löwdin's projections of the states", "program": "our DFT code", "known_error": "In our tests on 61 crystals, our DFT code and VASP agreed within 0.05 eV on a centre and 1 point on a share nine times in ten, but another choice of orbitals often changes a share by 10 to 60% of itself, and typically moves a centre by 0.1 eV, or by 0.3 for an early metal's d and 0.7 for a metal's p."}, "notes": ["Our DFT code projects the states on free atoms' orbitals, made orthogonal by Löwdin's method, and our own script averages over energy, so counts and shares are approximate.", "A shell's centre is the mean energy of the middle 80% of its filled states, over all its element's atoms, and its marks are the means around their 10% and 90% points. Its count includes its share of the bonds, so a formally empty shell has one too.", "Energies are from the Fermi level, and states are counted down to −12 eV, or −17 for Y 4d and Al 3p. A shell may have gaps between its marks, so its centre is a mean and needn't be a level. Weight in a distant band can pull a mark far out, and the centre too.", "Densities of states are of both spins, and are converged to about 5%, except beside narrow peaks and in dips. Those at the Fermi level are averaged over about 0.1 eV, so beside a steep edge they take in its tail.", "The rest of the states lies in shells that aren't named, such as most elements' outer s, or in no orbital, as between the atoms. Most metals' empty p shells aren't projected on, so their neighbours' counts and shares take in part of that weight.", "The d shell of Y is wide enough to take in part of the neighbours' states, so its weight in the filled states and at the Fermi level can be too high.", "These states are calculated without spin–orbit coupling, which would split Au 5d."], "values": {"filled_shells": {"Y 4d": {"electrons_per_atom": 2.1, "centre_eV": -2.33, "lower_mark_eV": -5.4, "upper_mark_eV": -0.3}, "Au 5d": {"electrons_per_atom": 9.6, "centre_eV": -5.08, "lower_mark_eV": -5.6, "upper_mark_eV": -4.2}, "Al 3p": {"electrons_per_atom": 2.3, "centre_eV": -1.97, "lower_mark_eV": -4.9, "upper_mark_eV": -0.5}}, "states_at_the_fermi_level_per_eV_per_atom": 0.47, "mean_states_per_eV_per_atom_in_ranges_from_the_fermi_level": {"−1.5 to 0 eV": 0.59, "−0.3 to 0 eV": 0.55, "0 to 0.3 eV": 0.5, "0 to 1.5 eV": 0.83}, "shares_at_the_fermi_level_percent": {"Y 4d": 64, "Al 3p": 16, "Au 5d": 5, "the rest": 15}, "states_at_the_fermi_level_per_eV_per_atom_of_its_element": {"Y 4d": 0.6, "Au 5d": 0.092, "Al 3p": 0.3}}, "structure": {"cell": {"a": 3.549, "c": 7.45}, "sites": [["Y", "2g", 0, 0, 0.2426], ["Au", "1c", 0.5, 0.5, 0], ["Al", "1d", 0.5, 0.5, 0.5]], "relaxed_in": "r²SCAN", "starting_structure": "a calculated one from the Alexandria database"}, "ground_state": {"method": "r²SCAN", "program": "our DFT code", "energy_above_hull_meV_per_atom": 53, "magnetic_order": "none"}, "notes_on_the_results": {"notes": ["Within 1.5 eV of the Fermi level the density of states, per eV and atom and averaged over about 0.1 eV, is highest (1.57) at the upper end of that range. Within 1.5 eV of the Fermi level it is lowest (0.46) at −0.65 eV.", "The remaining notes are on the crystal's structure and ground state.", "Another structure of this formula, one from Alexandria in space group Amm2, lies 23 meV per atom below the crystal."]}, "run_times": {"this_property": ["Our DFT code, r²SCAN single point with density of states (4 atoms, 500 k-points, 3,249-point k-mesh for the density of states): 25 s on 4 vCPUs (Intel Xeon)."]}}